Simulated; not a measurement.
{"material": "C2/m Ni₃Sn₄(001) on P4/mmm TiAlN₂(001) [rock salt (100)]", "family": "joints between two conductors", "design": {"substrate": "TiAlN2", "film": "Ni3Sn4", "fit": 1}, "method": "One abrupt interface between two stoichiometric slabs in vacuum, at 0 K, with the film strained to the substrate. Indices are on the axes of each space group's standard setting. Each crystal was relaxed beforehand in r²SCAN+rVV10 in VASP. The learned potential PET-MAD ranked its faces and endings, and with D3 chose the arrangement, and but for magnetic metals and some other magnets set the film's thinning and inner displacements and each slab's far face, which DFT holds as they are. r²SCAN+rVV10 in our DFT code (PAW, 480 eV, dipole correction) relaxed up to 6 Å on each side of the interface, and the same atoms of each slab alone, for up to three pairs of endings. The values are those of the pair with the highest work of separation less the cost of its two cuts, which is the potential's less what the bare slabs gain in DFT.", "check_against_measurements": {"summary": "The works were compared with published values for 30 pairs. The 6 pairs of solid elements, whose values rest on estimated surface energies, were 0.27 J/m² off (root mean square), but the 24 of a metal on a carbide, nitride or boride, mostly measured as liquid drops and then raised by 28% (the median by which the solid metals' calculated surface energies exceed their liquids' measured surface tensions), were 1.3 J/m² too high on average, and their differences hardly beat predicting none (1.15 against 1.26 J/m²). The work functions of 41 faces, nearly all of elements, were 0.31 eV off, and 0.11 eV too low on average. Works between other compounds, and the distance, are unchecked. About a fifth of the library was added after this comparison: most of its magnets, ordered alloys and semimetals, every crystal of over 24 atoms, and those with Pr, Nd or a noble gas.", "properties": {"work of separation": {"bar": "missed, with an error in a change of 1.18 J/m², against a bar of 0.45 and 1.44 for predicting no change", "least_change_taken_as_resolved": "1.45 J/m²"}, "contact potential": {"bar": "missed, with an error in a change of 0.41 eV, against a bar of 0.30 and 0.82 for predicting no change", "least_change_taken_as_resolved": "0.45 eV"}}}, "warnings": ["Under this face, TiAlN₂'s ordered cell has planes with unlike shares of Al and Ti, where a random alloy's are alike. So its bare levels and the values belong to this ordering and ending, and needn't be the alloy's.", "TiAlN₂ is a small ordered cell, which stands for a crystal whose mixed atoms are usually disordered.", "Nothing tests how far the two crystals would react in time, or whether this interface could be grown. Other faces, endings or oxygen contents can give very different values."], "substrate": {"formula": "TiAlN2", "space_group": "P4/mmm", "lattice_lengths_A": [2.923, 2.923, 4.207], "face": "(001)", "cells_in_the_ending": 1, "outer_planes_before_relaxing": "TiN, AlN at 2.1 Å", "on_the_relaxed_bare_face": "each element's outermost atom lies at a depth of 0.0 Å for N, 0.0 Å for Ti and 2.1 Å for Al", "bare_work_function_eV": 1.64}, "film": {"formula": "Ni3Sn4", "space_group": "C2/m", "lattice_lengths_A": [12.135, 4.041, 5.201], "face": "(001)", "cells_in_the_ending": 1, "outer_planes_before_relaxing": "NiSn, Sn at 0.7 Å, Ni at 1.7 Å, Sn at 2.6 Å", "on_the_relaxed_bare_face": "each element's outermost atom lies at a depth of 0.0 Å for Sn and 0.0 Å for Ni", "note": "The lattice lengths are the unstrained crystal's, and the bare levels the strained film's.", "bare_work_function_eV": 4.39}, "fit": "1 cell of Ni₃Sn₄(001) on 3 of TiAlN₂(001), with [010] along [110], in 25.6 Å² and 57 atoms; the film is strained by +2.3% and +2.2% in the plane and −1.7% along its normal", "values": {"work_of_separation_J_per_m2": 2.23, "shortest_distance_across_A": 1.98, "contact_potential_eV": 2.74}, "standard_errors": {}, "definitions": {"work_of_separation_J_per_m2": "The energy to part the interface into two relaxed slabs, with the film still strained.", "shortest_distance_across_A": "The shortest distance between an atom of the substrate and one of the film.", "contact_potential_eV": "The film's work function less the substrate's, on the bare faces that join."}, "search": ["the learned potential PET-MAD, with D3's dispersion, relaxed 32 placings of 2 pairs of endings, and has a work of separation of 2.27 J/m² for this one", "TiAlN₂ ends, before relaxing and in one cell of its face, in TiN, AlN at 2.1 Å", "Ni₃Sn₄ ends, before relaxing and in one cell of its face, in NiSn, Sn at 0.7 Å, Ni at 1.7 Å, Sn at 2.6 Å", "TiAlN₂'s indices are on its ordered cell's axes, and its (001) is the (100) face of its parent rock salt"], "other_endings": ["in the same DFT with TiAlN₂ ending in AlN, TiN at 2.1 Å, which ranks 0.96 J/m² behind: contact potential +1.81 eV and work of separation 1.27 J/m², with a bare work function of 2.58 eV for TiAlN₂ and Ni–N nearest across (its joined cell's furthest atom, of Sn, moved 0.40 Å)"], "bonding": "shortest distance across 1.98 Å (Ni–N, the film's atom first); contacts within 1.17 times their covalent radii and 0.7 Å of both atoms' shortest: Ni–N 3.9 per nm² at 1.98 Å, Ni–Ti 3.9 per nm² at 2.64 Å, Sn–Ti 27.3 per nm² at 2.94–3.38 Å", "structure": {"cell_A": [[2.923, 2.923, 0.0], [-5.847, 2.923, 0.0], [0.0, 0.0, 40.32]], "symbols": "Al N Ti N Al N Ti N Al N Ti N Al N Ti N Al N Ti N Al N Ti N Al N Ti N Al N Ti N Al N Ti N Ni Sn Sn Ni Sn Sn Ni Ni Sn Sn Ni Sn Sn Ni Ni Sn Sn Ni Sn Sn Ni", "substrate_atoms": 36, "positions_from_the_learned_potential_A": [[-2.92, 2.93, 7.5], [-1.47, 4.39, 7.41], [-1.46, 4.38, 9.57], [-2.92, 2.92, 9.58], [-2.92, 2.92, 11.65], [-1.46, 4.39, 11.65], [-1.46, 4.39, 13.74], [-2.92, 2.92, 13.71], [-2.93, 2.93, 15.82], [-1.47, 4.39, 15.8], [-1.47, 4.39, 17.99], [-2.91, 2.91, 17.76], [-0.0, 0.0, 7.5], [1.46, 1.46, 7.41], [1.46, 1.46, 9.57], [2.92, 2.92, 9.58], [0.0, 0.0, 11.65], [1.46, 1.46, 11.65], [-4.38, 4.38, 13.74], [-2.92, 5.85, 13.72], [-5.84, 2.92, 15.84], [-4.38, 4.38, 15.8], [-4.36, 4.36, 17.97], [-5.85, 2.92, 17.8], [-0.0, 2.93, 7.5], [-1.47, 1.46, 7.41], [-1.46, 1.46, 9.57], [-0.0, 2.92, 9.58], [0.0, 2.92, 11.65], [-1.46, 1.46, 11.65], [-1.46, 1.46, 13.74], [0.0, 2.92, 13.72], [0.0, 2.92, 15.81], [-1.46, 1.46, 15.8], [-1.48, 1.48, 17.93], [-0.0, 2.92, 17.75], [-1.36, 1.4, 32.85], [1.2, 1.76, 32.91], [-1.05, 4.0, 32.48], [-2.71, 5.67, 31.48], [-1.51, 1.55, 30.43], [-3.83, 3.86, 29.94], [-1.18, 4.14, 29.76], [-2.35, 2.39, 28.16], [0.34, 2.62, 28.05], [-2.01, 4.97, 27.43], [-0.77, 0.79, 26.5], [-2.46, 2.46, 25.57], [1.04, 1.88, 24.95], [-2.12, 5.04, 24.84], [-3.31, 3.31, 23.2], [-0.63, 3.56, 23.16], [-0.03, 0.03, 22.51], [-1.7, 1.7, 21.55], [-3.38, 3.38, 20.63], [0.15, 2.78, 20.23], [-0.06, 0.07, 19.82]], "relaxed_positions_A": [[-2.92, 2.93, 7.5], [-1.47, 4.39, 7.41], [-1.46, 4.38, 9.57], [-2.92, 2.92, 9.58], [-2.92, 2.92, 11.65], [-1.46, 4.39, 11.65], [-1.47, 4.39, 13.76], [-2.92, 2.92, 13.73], [-2.93, 2.93, 15.89], [-1.47, 4.4, 15.84], [-1.46, 4.39, 18.15], [-2.92, 2.92, 17.83], [-0.0, 0.0, 7.5], [1.46, 1.46, 7.41], [1.46, 1.46, 9.57], [2.92, 2.92, 9.58], [0.0, 0.0, 11.65], [1.46, 1.46, 11.65], [-4.37, 4.37, 13.76], [-2.92, 5.85, 13.73], [-5.84, 2.92, 15.91], [-4.37, 4.37, 15.84], [-4.37, 4.37, 18.07], [-5.86, 2.93, 17.9], [-0.0, 2.93, 7.5], [-1.47, 1.46, 7.41], [-1.46, 1.46, 9.57], [-0.0, 2.92, 9.58], [0.0, 2.92, 11.65], [-1.46, 1.46, 11.65], [-1.46, 1.46, 13.76], [0.0, 2.92, 13.73], [-0.0, 2.93, 15.84], [-1.45, 1.45, 15.83], [-1.5, 1.5, 18.03], [0.01, 2.91, 17.72], [-1.37, 1.41, 32.97], [1.2, 1.77, 33.02], [-1.05, 4.01, 32.59], [-2.71, 5.68, 31.59], [-1.51, 1.56, 30.54], [-3.83, 3.87, 30.05], [-1.18, 4.15, 29.88], [-2.35, 2.4, 28.27], [0.34, 2.63, 28.16], [-2.01, 4.98, 27.54], [-0.78, 0.8, 26.61], [-2.46, 2.47, 25.68], [1.03, 1.89, 25.06], [-2.12, 5.05, 24.95], [-3.32, 3.32, 23.3], [-0.62, 3.55, 23.28], [-0.04, 0.04, 22.59], [-1.73, 1.74, 21.7], [-3.43, 3.44, 20.72], [-0.03, 2.95, 20.27], [-0.15, 0.15, 19.86]], "largest_force_eV_per_A": 0.041}, "run_times": ["structure search with the learned potential PET-MAD and D3 (57 atoms): 134 s on 16 vCPUs (AMD EPYC).", "r²SCAN+rVV10 relaxation of a slab in our DFT code, 5 runs (21 to 57 atoms): 28 to 107 s each on 16 vCPUs (AMD EPYC, Intel Xeon).", "r²SCAN+rVV10 single point of a slab in our DFT code, 5 runs (21 to 57 atoms): 26 to 101 s each on 16 vCPUs (AMD EPYC)."]}